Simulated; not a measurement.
{"formula": "Zr5SiSb3", "space_group": "P6_3/mcm", "property": "Bader charges", "method": {"name": "r²SCAN, with Bader's analysis of the density", "program": "our DFT code", "known_error": "In our tests on over 100 crystals, our DFT code's and VASP's mean charges of an element differed by 0.01 e in the median, and by about 0.3 e at most, in perchlorates, where our DFT code's match a calculation with all the electrons."}, "notes": ["Sites are numbered by element in the order of the structure's list, and are given only where an element's atoms differ by 0.05 e or more.", "A Bader charge is not an oxidation state: in a salt it's usually smaller, and in an alloy it also counts how the atoms share the space.", "Our own script averages the atoms' charges, and gives any maximum of the density on a bond between two like atoms of a non-metal or metalloid to those atoms.", "Electrons between the atoms, as in an electride, count as an atom's unless the density has a maximum there.", "The values leave out spin–orbit coupling."], "structure": {"cell": {"a": 8.642, "c": 5.837}, "sites": [["Zr", "4d", "1/3", "2/3", 0], ["Zr", "6g", 0.26, 0, 0.25], ["Si", "2b", 0, 0, 0], ["Sb", "6g", 0.6047, 0, 0.25]], "relaxed_in": "r²SCAN", "starting_structure": "a calculated one from the Materials Project"}, "values": {"mean_charges_e": {"Zr": 1.19, "Si": -1.38, "Sb": -1.52}, "charges_of_unlike_sites_e": {"Zr1": 1.01, "Zr2": 1.31}, "mean_basin_volumes_Å3": {"Zr": 16.1, "Si": 20.9, "Sb": 29.1}}, "ground_state": {"method": "r²SCAN", "program": "our DFT code", "energy_above_hull_meV_per_atom": 0, "magnetic_order": "none"}, "run_times": {"this_property": ["Our DFT code, r²SCAN single point with Bader charges (18 atoms, 324 k-points): 12 s on 16 vCPUs (AMD EPYC)."]}}